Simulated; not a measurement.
{"formula": "ScNiRhGa", "space_group": "F-43m", "property": "plasma frequency and Fermi velocity", "method": {"name": "r²SCAN", "program": "The DFT code and BoltzTraP2 26.3.1", "known_error": "In our tests on 28 metals, its plasma frequencies missed the measured ones by 13% in the median and were mostly too high, most of all in the magnets Fe and FeSn, at 1.7 and 2.6 times the measured."}, "notes": ["BoltzTraP2 interpolated the bands from 120 irreducible k-points. The sums over the Fermi surface are at 300 K, without spin–orbit coupling. The plasma frequency is Drude's, unscreened. All electrons are taken to have one mean free path λ, which isn't calculated. Correlations that make electrons heavier are left out.", "These are the figures of the magnetic order that is given, and can change much with that order."], "caution": "The crystal's structure or ground state is in some doubt; see the notes after the results.", "values": {"plasma_frequency_eV": 4.92, "rms_fermi_velocity_1e5_m_per_s": 4.53, "resistivity_times_mean_free_path_1e-16_ohm_m2": 10.3, "spin_polarisation_of_current_percent": 43}, "structure": {"cell": {"a": 6.114}, "sites": [["Sc", "4a", 0, 0, 0], ["Ni", "4c", 0.25, 0.25, 0.25], ["Rh", "4d", 0.75, 0.75, 0.75], ["Ga", "4b", 0.5, 0.5, 0.5]], "relaxed_in": "r²SCAN", "starting_structure": "a calculated one from the Open Quantum Materials Database"}, "ground_state": {"method": "r²SCAN", "program": "dft", "energy_above_hull_meV_per_atom": 72, "magnetic_order": "ferromagnetic", "kind_of_order_is_decided_in_this_method": false}, "notes_on_the_results": {"notes": ["The mean plasma frequency is 4.16 eV for the majority spin and 2.63 eV for the minority spin, which add in squares. In these sums the two spins have 0.27 and 0.38 states per eV and atom, with root-mean-square velocities of 5.95 and 3.16 × 10⁵ m/s. With one relaxation time, the current's spin polarisation is 43%, in favour of the majority spin.", "The remaining notes are on the crystal's structure and ground state.", "The magnetic order is undecided, since the lowest states are too close to rank with confidence. DFT often gives a metal weak moments that the real one lacks, so this one's may not be real."]}, "run_times": {"this_property": ["r²SCAN single point with band energies, 3 runs (4 atoms, 15×15×15 k-mesh, spin-polarised): from 19 s (bands at 56 k-points) to 35 s (bands at 320 k-points) on 4 vCPUs (AMD EPYC), summing to 77 s.", "BoltzTraP2, band interpolation and Boltzmann transport, 2 runs (4 atoms, 8 bands): 17 s (120 irreducible k-points) and 19 s (56 irreducible k-points) on 4 vCPUs (AMD EPYC).", "Together these used 7.5 vCPU-minutes."]}}